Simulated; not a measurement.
{"conductor": "Ni (fcc)", "space_group": "Fm-3m (225)", "shape": "a free-standing (111) film", "atoms_in_the_bare_cut's_repeat": "Ni20", "nominal_thickness_nm_at_PBEsol's_lattice": 4.0, "series": ["The (111) films of Ni (fcc)"], "about": "The ballistic conductance counts the channels that are open along the current, with the atoms at rest. It's the most that this perfect periodic structure could pass, with ideal contacts, and isn't a resistivity: a real line conducts far less once it's longer than a mean free path, and roughness can scatter its surface's states most.", "method": "Plane-wave PAW DFT in VASP, in PBEsol, r²SCAN and RPBE, at 450 eV, with the datasets Ni, about 15 Å of vacuum and no dipole correction. The structure is PBEsol's, and in r²SCAN and RPBE it's scaled evenly to that method's own bulk volume, without being relaxed again. The self-consistent run, which gives the work function, has a Gaussian smearing of 0.06 eV, and k-points that span 60 Å or more. In its fixed potential we took the bands and their slopes at 140 k-points in PBEsol. Our own script then continued each level linearly across its cell of that mesh, found the chemical potential at 300 K, and averaged the number of open channels over the electrons' energies. The bulk's values are calculated likewise, along the same direction. The nominal thickness is that of a layer that holds the conductor's atoms at the bulk's mean volume for an atom. The excess energy is at 0 K, over as much of the bulk crystal as its atoms make. 1 fΩ m² is 10⁻¹⁵ Ω m², and one quantum is 77.5 µS.", "structure_found_by": "It's a flat cut through the crystal. It keeps PBEsol's bulk lattice along its plane, in the shortest repeat. PBEsol relaxed all its atoms, both as cut and from a shaken start with no symmetry. The shaken one ended no lower, to within 7 meV, so PBEsol then relaxed the other. Longer repeats and other packings weren't searched, so it needn't be the lowest form, and a real film might reconstruct or break up. PBEsol's relaxation has 0.1 eV of smearing, and k-points that span 40 Å or more. With those it also tried a start with parallel moments and one with mixed signs, and larger moments where a start didn't settle. As in the bulk, it was relaxed with moments, and the lowest state was kept. The other methods start from its moments. Each method's final run also started from larger moments, whose state is taken, with no further relaxation, if it's over 3 meV lower. Another magnetic order may be lower still.", "tests": "Our sums gave free electrons' exact conductance within 1% in one, two and three dimensions, but they can miscount at a node or a small gap, usually upwards, unless the mesh there is very fine. Several metals' bulk conductances are within about 1% of those that a second code, our DFT code, gave by another method, and CoSi's and CuAl2's within 3%. A finer mesh moved most tested bulks' by at most about 1%. In seven films, of Cu, Ru, Mo, NiAl, MoP, CoSi and NbAs, a cutoff of 600 eV, 5 Å more vacuum, denser k-points or a finer mesh for the bands moved r²SCAN's conductance by at most 1.1%, its excess energy by 0.4% and its work function by 0.03 eV (0.7%). ", "lab_check": "The conductance hasn't been checked against measurements. The work functions missed our check, on 24 clean faces of ten elements, in films of 1.5 nm or more, against Derry, Kern and Worth's recommended values (as arXiv:1902.07811 quotes them). On average r²SCAN's were 0.28 eV (5.9%) off, PBEsol's 0.20 eV (4.2%) and RPBE's 0.41 eV (8.7%), mostly too low, where our mark was 5%. Their changes between faces were 38 to 43% off, against a mark of 35%, though about 89% had the right sign.", "results": {"PBEsol": {"ballistic_conductance_along": {"[10-1]": {"in_quanta_of_2e2_over_h_per_nm_of_width": 82.9, "per_area_of_the_cross_section_per_fOhm_m2": 1.61, "the_bulk's_per_fOhm_m2": 1.9, "over_the_bulk's": 0.845, "quanta_with_the_chemical_potential_shifted_by_eV": {"-0.2": 81.7, "-0.1": 82.0, "+0.1": 86.1, "+0.2": 76.2}, "percent_in_the_up_spin": 32, "conductivity_over_the_bulk's_if_all_states_had_one_lifetime": 0.809}, "[1-21]": {"in_quanta_of_2e2_over_h_per_nm_of_width": 79.8, "per_area_of_the_cross_section_per_fOhm_m2": 1.55, "the_bulk's_per_fOhm_m2": 1.9, "over_the_bulk's": 0.816, "quanta_with_the_chemical_potential_shifted_by_eV": {"-0.2": 78.5, "-0.1": 78.8, "+0.1": 83.0, "+0.2": 72.5}, "percent_in_the_up_spin": 31, "conductivity_over_the_bulk's_if_all_states_had_one_lifetime": 0.809}}, "density_of_states_at_the_chemical_potential_per_eV_and_atom_of_the_conductor": 1.7, "the_bulk's_density_of_states": 1.67, "work_function_eV": 5.21, "excess_energy_eV_per_atom": 0.074, "excess_energy_per_nominal_surface_J_m2": 2.29, "moments_in_the_atoms'_spheres_muB": {"least": 0.61, "most": 0.66, "sum": 12.42}}, "r²SCAN": {"lengths_scaled_by": 1.0049, "ballistic_conductance_along": {"[10-1]": {"in_quanta_of_2e2_over_h_per_nm_of_width": 79.2, "per_area_of_the_cross_section_per_fOhm_m2": 1.53, "the_bulk's_per_fOhm_m2": 1.7, "over_the_bulk's": 0.9, "quanta_with_the_chemical_potential_shifted_by_eV": {"-0.2": 74.3, "-0.1": 75.7, "+0.1": 81.5, "+0.2": 80.2}, "percent_in_the_up_spin": 36, "conductivity_over_the_bulk's_if_all_states_had_one_lifetime": 0.888}, "[1-21]": {"in_quanta_of_2e2_over_h_per_nm_of_width": 75.1, "per_area_of_the_cross_section_per_fOhm_m2": 1.45, "the_bulk's_per_fOhm_m2": 1.68, "over_the_bulk's": 0.864, "quanta_with_the_chemical_potential_shifted_by_eV": {"-0.2": 70.2, "-0.1": 71.6, "+0.1": 77.5, "+0.2": 76.5}, "percent_in_the_up_spin": 36, "conductivity_over_the_bulk's_if_all_states_had_one_lifetime": 0.888}}, "density_of_states_at_the_chemical_potential_per_eV_and_atom_of_the_conductor": 1.14, "the_bulk's_density_of_states": 1.2, "work_function_eV": 4.86, "excess_energy_eV_per_atom": 0.069, "excess_energy_per_nominal_surface_J_m2": 2.1, "moments_in_the_atoms'_spheres_muB": {"least": 0.72, "most": 0.79, "sum": 14.92}}, "RPBE": {"lengths_scaled_by": 1.026, "ballistic_conductance_along": {"[10-1]": {"in_quanta_of_2e2_over_h_per_nm_of_width": 79.8, "per_area_of_the_cross_section_per_fOhm_m2": 1.51, "the_bulk's_per_fOhm_m2": 1.74, "over_the_bulk's": 0.865, "quanta_with_the_chemical_potential_shifted_by_eV": {"-0.2": 78.3, "-0.1": 79.8, "+0.1": 83.1, "+0.2": 73.7}, "percent_in_the_up_spin": 33, "conductivity_over_the_bulk's_if_all_states_had_one_lifetime": 0.845}, "[1-21]": {"in_quanta_of_2e2_over_h_per_nm_of_width": 76.3, "per_area_of_the_cross_section_per_fOhm_m2": 1.44, "the_bulk's_per_fOhm_m2": 1.73, "over_the_bulk's": 0.832, "quanta_with_the_chemical_potential_shifted_by_eV": {"-0.2": 75.2, "-0.1": 76.5, "+0.1": 79.7, "+0.2": 70.0}, "percent_in_the_up_spin": 32, "conductivity_over_the_bulk's_if_all_states_had_one_lifetime": 0.845}}, "density_of_states_at_the_chemical_potential_per_eV_and_atom_of_the_conductor": 1.74, "the_bulk's_density_of_states": 1.73, "work_function_eV": 4.82, "excess_energy_eV_per_atom": 0.057, "excess_energy_per_nominal_surface_J_m2": 1.68, "moments_in_the_atoms'_spheres_muB": {"least": 0.66, "most": 0.7, "sum": 13.38}}}, "agreement_on_the_conductance_per_area": {"[10-1]": {"range_across_methods_as_percent_of_their_mean": 6, "it_is": "below the bulk's in every method"}, "[1-21]": {"range_across_methods_as_percent_of_their_mean": 7, "it_is": "below the bulk's in every method"}}, "inside_the_film": {"about": "In PBEsol. The shares of the conductance along [10-1] weigh each state by its projections on the atoms' spheres, which favour d orbitals.", "layers": 20, "spacings_of_the_top_layers_in_the_bulk_and_here_A": [[1.999, 1.972], [1.999, 1.999], [1.999, 2.002]], "percent_of_the_conductance_by_layer_from_the_top": [["Ni", 5.2], ["Ni", 4.9], ["Ni", 4.7], ["Ni", 5.0], ["Ni", 5.1], ["Ni", 5.0], ["Ni", 5.0], ["Ni", 5.1], ["Ni", 5.0], ["Ni", 5.0], ["Ni", 5.0], ["Ni", 5.0], ["Ni", 5.1], ["Ni", 5.0], ["Ni", 5.0], ["Ni", 5.1], ["Ni", 5.0], ["Ni", 4.7], ["Ni", 4.9], ["Ni", 5.2]], "surface_states": {"about": "States with over three quarters of their weight within 5 Å of the outermost atoms. We haven't tested which of them are topological.", "percent_of_the_conductance": 0, "percent_of_the_atoms_that_lie_there": 30}}, "structure_in_PBEsol": {"repeat_A": [[2.4478, 0.0, 0.0], [1.2239, 2.1198, 0.0]], "currents'_directions": {"[10-1]": [1.0, 0.0, 0.0], "[1-21]": [0.0, -1.0, 0.0]}, "atoms_A": [["Ni", 1.224, 0.707, 7.532], ["Ni", 0.0, 0.0, 9.504], ["Ni", 2.448, 1.413, 11.503], ["Ni", 1.224, 0.707, 13.505], ["Ni", 0.0, 0.0, 15.506], ["Ni", 2.448, 1.413, 17.506], ["Ni", 1.224, 0.707, 19.505], ["Ni", 0.0, 0.0, 21.504], ["Ni", 2.448, 1.413, 23.502], ["Ni", 1.224, 0.707, 25.501], ["Ni", 0.0, 0.0, 27.499], ["Ni", 2.448, 1.413, 29.498], ["Ni", 1.224, 0.707, 31.496], ["Ni", 0.0, 0.0, 33.495], ["Ni", 2.448, 1.413, 35.494], ["Ni", 1.224, 0.707, 37.494], ["Ni", 0.0, 0.0, 39.495], ["Ni", 2.448, 1.413, 41.497], ["Ni", 1.224, 0.707, 43.496], ["Ni", 0.0, 0.0, 45.468]], "their_moments_muB": [0.66, 0.66, 0.62, 0.61, 0.61, 0.62, 0.61, 0.61, 0.61, 0.61, 0.61, 0.61, 0.61, 0.61, 0.62, 0.61, 0.61, 0.62, 0.66, 0.66]}, "run_times": ["PBEsol relaxation of a bulk crystal, in VASP, 2 runs (1 atoms): 11 to 24 s each on 16 vCPUs (AMD EPYC, Intel Xeon).", "PBEsol bands of a bulk crystal, in VASP (1 atoms): 44 s on 16 vCPUs (AMD EPYC).", "r²SCAN relaxation of a bulk crystal, in VASP, 2 runs (1 atoms): 54 to 55 s each on 16 vCPUs (AMD EPYC, Intel Xeon).", "r²SCAN bands of a bulk crystal, in VASP (1 atoms): 229 s on 16 vCPUs (AMD EPYC).", "RPBE relaxation of a bulk crystal, in VASP, 2 runs (1 atoms): 16 to 18 s each on 16 vCPUs (AMD EPYC, Intel Xeon).", "RPBE bands of a bulk crystal, in VASP (1 atoms): 101 s on 16 vCPUs (AMD EPYC).", "PBEsol relaxation of a film, in VASP, 3 runs (20 atoms): 1,130 to 9,177 s each on 16 vCPUs (AMD EPYC, Intel Xeon).", "PBEsol single point of a film, in VASP, 4 runs (20 atoms): 968 to 14,479 s each on 16 vCPUs (AMD EPYC, Intel Xeon).", "PBEsol bands of a film, in VASP (20 atoms): 7,073 s on 16 vCPUs (Intel Xeon).", "PBEsol single point of a bulk crystal, in VASP (1 atoms): 68 s on 16 vCPUs (AMD EPYC).", "single point or bands in VASP, with no result as it passed its time limit: 43,204 s on 16 vCPUs (AMD EPYC).", "r²SCAN bands of a film, in VASP (20 atoms): 32,854 s on 32 vCPUs (AMD EPYC).", "r²SCAN single point of a film, in VASP (20 atoms): 28,445 s on 16 vCPUs (AMD EPYC).", "r²SCAN single point of a bulk crystal, in VASP (1 atoms): 268 s on 16 vCPUs (AMD EPYC).", "RPBE bands of a film, in VASP (20 atoms): 4,204 s on 16 vCPUs (AMD EPYC).", "RPBE single point of a film, in VASP (20 atoms): 2,097 s on 16 vCPUs (AMD EPYC).", "RPBE single point of a bulk crystal, in VASP (1 atoms): 100 s on 16 vCPUs (AMD EPYC)."]}